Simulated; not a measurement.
{"formula": "AcMg3Bi3", "space_group": "R-3", "property": "orbital make-up of the electronic states", "method": {"name": "r²SCAN+rVV10, with Löwdin's projections of the states", "program": "our DFT code", "known_error": "In our tests on 61 crystals, our DFT code and VASP agreed within 0.05 eV on a centre and 1 point on a share nine times in ten, but another choice of orbitals often changes a share by 10 to 60% of itself, and typically moves a centre by 0.1 eV, or by 0.3 for an early metal's d and 0.7 for a metal's p."}, "notes": ["Our DFT code projects the states on free atoms' orbitals, made orthogonal by Löwdin's method, and our own script averages over energy, so counts and shares are approximate.", "A shell's centre is the mean energy of the middle 80% of its filled states, over all its element's atoms, and its marks are the means around their 10% and 90% points. Its count includes its share of the bonds, so a formally empty shell has one too.", "Energies are from the valence-band top, and states are counted down to −12 eV, or −17 for Ac 6d, Bi 6s and Bi 6p. A shell may have gaps between its marks, so its centre is a mean and needn't be a level. Weight in a distant band can pull a mark far out, and the centre too.", "The shares of the highest filled and the lowest empty state are means over any states that are degenerate with them. Those within 0.3 eV can differ, since a flatter band nearby can outweigh that state.", "The rest of the states lies in shells that aren't named, such as most elements' outer s, or in no orbital, as between the atoms. Most metals' empty p shells aren't projected on, so their neighbours' counts and shares take in part of that weight.", "The d shell of Ac is wide enough to take in part of the neighbours' states, so its weight in the filled states can be too high.", "The f shell of Ac is empty in the free atom, so its count is mixed in from other states, and its weight in the filled states depends much on the projection.", "These states are calculated without spin–orbit coupling, which would split Bi 6p, and could mix or swap the make-up of the band edges.", "The remaining notes are on the crystal's structure and ground state.", "Without spin–orbit coupling, the gap in r²SCAN+rVV10 of a compound of Pb, Bi or Po can be far wider than the real one, as it is in PbTe and Bi₂Te₃.", "With spin–orbit coupling a gap in r²SCAN+rVV10 is usually too narrow, so it needn't be nearer the real one than the gap without."], "structure": {"cell": {"a": 8.303, "c": 23.657}, "sites": [["Ac", "6c", 0, 0, 0.1664], ["Mg", "18f", 0.0019, 0.3356, 0.6247], ["Bi", "18f", 0.0012, 0.33, 0.4169]], "relaxed_in": "r²SCAN+rVV10", "starting_structure": "a calculated one from the Open Quantum Materials Database"}, "values": {"filled_shells": {"Ac 6d": {"electrons_per_atom": 2.0, "centre_eV": null, "lower_mark_eV": null, "upper_mark_eV": -0.8}, "Ac 5f": {"electrons_per_atom": 0.4, "centre_eV": -2.34, "lower_mark_eV": -9.6, "upper_mark_eV": -0.5}, "Bi 6s": {"electrons_per_atom": 1.7, "centre_eV": -10.37, "lower_mark_eV": -10.7, "upper_mark_eV": -9.0}, "Bi 6p": {"electrons_per_atom": 4.4, "centre_eV": -1.83, "lower_mark_eV": -3.5, "upper_mark_eV": -0.6}}, "shares_within_0.3_eV_of_the_valence_band_top_percent": {"Bi 6p": 85, "Ac 5f": 7, "Ac 6d": 4, "the rest": 4}, "shares_within_0.3_eV_of_the_conduction_band_bottom_percent": {"Ac 6d": 61, "Bi 6p": 11, "Ac 5f": 2, "Bi 6s": 1, "the rest": 25}, "shares_of_the_highest_filled_state_percent": {"Bi 6p": 88, "Ac 5f": 9, "the rest": 2}, "shares_of_the_lowest_empty_state_percent": {"Ac 6d": 53, "Bi 6p": 15, "Bi 6s": 1, "Ac 5f": 1, "the rest": 30}}, "ground_state": {"method": "r²SCAN+rVV10", "program": "our DFT code", "energy_above_hull_meV_per_atom": 0, "magnetic_order": "none"}, "notes_on_the_results": {"notes": ["Part of Ac 6d lies far down, among the s bands, which pull its lower mark down to −9.6 eV, and can pull its centre too, which comes out at −2.70 eV, so neither is given as a value."]}, "run_times": {"this_property": ["Our DFT code, r²SCAN+rVV10 single point with density of states (14 atoms, 4×4×4 k-mesh, 8×8×8 k-mesh for the density of states): 80 s on 16 vCPUs (Intel Xeon)."]}}